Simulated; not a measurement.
{"formula": "K2Cu2PaS4", "space_group": "C2/m", "property": "magnetic ground state among collinear orders", "method": {"name": "r²SCAN", "program": "dft", "known_error": "On compounds of Ce, Yb and the actinides in our tests, it told rightly whether a magnet has a net moment or is an antiferromagnet in 29 of 41, and gave moments to 30 of 43 that have no magnetic order. Its competing phases and elements may have used any of our builds. Put on one zero, their energies agreed within 0.13 meV per atom in nine of ten, but about one magnetic run in fifty ended in another state."}, "notes": ["The moments are spins alone, and a site's is that within a sphere whose radius is about 0.4 of its atom's shortest bond.", "The values with spin–orbit coupling rest on a further run, with no atom moved and the spins started along c. All the others leave it out.", "Few compounds of Pa have been made, so a missing competing phase is likelier than usual.", "A partly filled 5f shell has several states in r²SCAN, and a calculation can end in one that is up to 0.1 eV per atom above the lowest, with another gap and another ranking of the magnetic orders.", "The moments on protactinium are the spins alone, without the orbital moment, which opposes the spin and is usually as large or larger. The real moments on protactinium, and their order, may be quite different, or they may vanish.", "r²SCAN puts the filled 5f levels of protactinium too high and the empty ones too low, so the real gap may be much wider than r²SCAN's.", "The ground state's two gaps alone don't show whether spin–orbit coupling has inverted the bands."], "caution": "Some of these results are doubtful; see the notes after them.", "values": {"magnetic_order": "antiferromagnetic", "kind_of_order_is_decided_in_this_method": true, "net_moment_μB_per_formula_unit": 0.0, "site_moments_μB": {"Pa": [0.72, -0.72]}, "with_spin_orbit": {"sizes_of_spin_moments_μB": {"Pa": 0.66}}, "without_it_on_the_same_k_points": {"sizes_of_spin_moments_μB": {"Pa": 0.72}}}, "structure": {"cell": {"a": 14.376, "b": 3.881, "c": 7.659, "beta": 110.23}, "sites": [["K", "4i", 0.1343, 0, 0.5617], ["Cu", "4i", 0.3189, 0, 0.0152], ["Pa", "2a", 0, 0, 0], ["S", "4i", 0.2006, 0, 0.1726], ["S", "4i", 0.477, 0, 0.2368]], "relaxed_in": "r²SCAN", "starting_structure": "a calculated one from the Alexandria database"}, "ground_state": {"method": "r²SCAN", "program": "dft", "energy_above_hull_meV_per_atom": 29}, "notes_on_the_results": {"notes": ["By their coarse meshes of k-points, the list's energies can be several meV off.", "Spins are parallel out to 7.45 Å, and opposed in all of the Pa–Pa pairs at 7.66 Å and in none at 7.76 Å. The spins form alternating (001) layers, 7.2 Å apart.", "This is the lowest state found from ten collinear starts. The list's distances and energies, per Pa, are from rougher runs with fewer k-points, on the structure relaxed from parallel spins. With the full k-points, and relaxed only where that promised a gain, this state lies 3.7 meV per Pa below parallel spins. Relaxing this order promised next to no gain, so its structure is the one to which the parallel start relaxed. The list leaves out further states, from +1.8 up."]}}